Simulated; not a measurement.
{"formula": "Ta6Ru5Pt", "space_group": "Immm", "property": "Bader charges", "method": {"name": "r²SCAN, with Bader's analysis of the density", "program": "our DFT code", "known_error": "In our tests on over 100 crystals, our DFT code's and VASP's mean charges of an element differed by 0.01 e in the median, and by about 0.3 e at most, in perchlorates, where our DFT code's match a calculation with all the electrons."}, "notes": ["Sites are numbered by element in the order of the structure's list, and are given only where an element's atoms differ by 0.05 e or more.", "A Bader charge is not an oxidation state: in a salt it's usually smaller, and in an alloy it also counts how the atoms share the space.", "Our own script averages the atoms' charges, and gives any maximum of the density on a bond between two like atoms of a non-metal or metalloid to those atoms.", "Electrons between the atoms, as in an electride, count as an atom's unless the density has a maximum there.", "The values leave out spin–orbit coupling."], "structure": {"cell": {"a": 4.213, "b": 7.105, "c": 12.698}, "sites": [["Ta", "4g", 0, 0.2365, 0], ["Ta", "8l", 0, 0.2559, 0.3321], ["Ru", "2b", 0, 0.5, 0.5], ["Ru", "4i", 0, 0, 0.1731], ["Ru", "4j", 0.5, 0, 0.3427], ["Pt", "2c", 0.5, 0.5, 0]], "relaxed_in": "r²SCAN", "starting_structure": "a calculated one from the Alexandria database"}, "values": {"mean_charges_e": {"Ta": 1.19, "Ru": -1.13, "Pt": -1.51}, "charges_of_unlike_sites_e": {"Ru1": -1.29, "Ru2": -1.19, "Ru3": -0.99}, "mean_basin_volumes_Å3": {"Ta": 13.5, "Ru": 17.9, "Pt": 19.7}}, "ground_state": {"method": "r²SCAN", "program": "our DFT code", "energy_above_hull_meV_per_atom": 92, "magnetic_order": "none"}, "run_times": {"this_property": ["Our DFT code, r²SCAN single point with Bader charges (12 atoms, 480 k-points): 14 s on 16 vCPUs (AMD EPYC)."]}}